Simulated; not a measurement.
{"formula": "Pu", "space_group": "P2_1/m", "property": "electric field gradients and quadrupole couplings", "method": {"name": "r²SCAN", "program": "dft", "known_error": "In our tests on 74 crystals, none a known magnet or with a U, 83 quadrupole couplings lay typically 10% from the measured ones, but small ones can be far off, and in four salts with nearly degenerate d orbitals Fe's Mössbauer splittings were mostly 1.6 to 3 times too large."}, "notes": ["Nothing at Pu counts as a value, since the f shell may be partly filled, and this calculation can't be relied on for which of its orbitals are filled.", "Spin–orbit coupling is left out, which can move the gradients at and beside Pu. In our tests it moved some heavy elements' by next to nothing, and Bi's in Bi₂Se₃ by over half.", "The gradients are those of the magnetic state, whose order, uneven filling of the orbitals or slight distortion can give a site a gradient or an asymmetry that the structure's symmetry forbids.", "The remaining notes are on the crystal's structure and ground state.", "A partly filled 5f shell has several states in r²SCAN, and a calculation can end in one that is up to 0.1 eV per atom above the lowest, with another gap and another ranking of the magnetic orders. In our tests, r²SCAN's volumes for metals with moments on plutonium ran from 6% too small to 10% too large.", "The ground state's moments on plutonium are the spins alone, without the orbital moments that spin–orbit coupling brings. The real moments on plutonium, and their order, may be quite different, and in many such metals they vanish.", "DFT can miss strong correlation in the 5f bands of plutonium, so the real states at the Fermi level may be quite different.", "r²SCAN can give a metal moments that are too large, or that the real one lacks, and can choose the wrong order."], "caution": "The crystal's structure or ground state is in some doubt; see the notes after the results.", "values": {"sites": null}, "structure": {"cell": {"a": 6.382, "b": 4.72, "c": 13.307, "beta": 103.68}, "sites": [["Pu", "2e", -0.2218, 0.25, 0.3119], ["Pu", "2e", 0.0333, 0.25, 0.8091], ["Pu", "2e", 0.1542, 0.25, 0.0636], ["Pu", "2e", 0.4084, 0.25, 0.5629], ["Pu", "2e", 0.2774, 0.25, 0.3127], ["Pu", "2e", 0.6514, 0.25, 0.064], ["Pu", "2e", 0.5363, 0.25, 0.8145], ["Pu", "2e", 0.9032, 0.25, 0.5597]], "relaxed_in": "r²SCAN", "starting_structure": "a measured one from the Crystallography Open Database"}, "ground_state": {"method": "r²SCAN", "program": "dft", "energy_above_hull_meV_per_atom": 0, "magnetic_order": "antiferromagnetic"}, "notes_on_the_results": {"notes": ["The gradients are for atoms at rest. Vzz is the tensor's principal value of largest size, in 10²¹ V/m², and η its asymmetry. A site's number counts its element's sites in the structure's order.", "At Pu1, Vzz = ±5.30 and η = 1.00.", "At Pu2, Vzz = +7.49 towards a neighbouring Pu and η = 0.92.", "At Pu3, Vzz = +5.79 along a (towards a neighbouring Pu) and η = 0.06.", "At Pu4, Vzz = +3.29 at 26° to its shortest bond (to Pu) and η = 0.61. A coarser mesh of k-points changes it by 5%.", "At Pu5, Vzz = +6.77 towards a neighbouring Pu and η = 0.28.", "At Pu6, Vzz = +9.34 at 15° to its shortest bond (to Pu) and η = 0.35.", "At Pu7, Vzz = −6.37 along b and η = 0.67.", "At Pu8, Vzz = +8.48 at 30° to its shortest bond (to Pu) and η = 0.69.", "The remaining notes are on the crystal's structure and ground state.", "The crystal's relaxation moved far from the starting structure.", "Its volume ends 21% larger and its cell's c ends 21% longer than in the measured structure from which it began, which is beyond the usual error.", "The crystal's structure is within 0.1 Å of space group I4/mmm."]}, "run_times": {"this_property": ["r²SCAN single point with electric field gradients (16 atoms, 504 k-points, spin-polarised, 800 eV cutoff): 41 min on 32 vCPUs (AMD EPYC).", "r²SCAN single point with electric field gradients (16 atoms, 240 k-points, spin-polarised, 800 eV cutoff): 1.9 h on 16 vCPUs (AMD EPYC).", "Together these used 53 vCPU-hours."]}}